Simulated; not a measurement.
{"formula": "YS2", "space_group": "C2/m", "property": "refractive index and optical absorption", "method": {"name": "r²SCAN by independent particles, moved to HSE06's gap, without excitons, local fields, phonons or spin–orbit coupling", "program": "dft", "known_error": "In our tests on 54 crystals with direct gaps over 1.2 eV, it missed the refractive index measured below the gap by 3% on average, while Abbe numbers were about a quarter too high, and absorption near the edge was often only half the measured."}, "notes": ["Local fields, which are strong in a molecule or a molecular ion, would lower the index most along its bonds, and can halve the birefringence.", "The onsets share the error of HSE06's gap. In our tests on 150 semiconductors to which it gave 1 to 4 eV, HSE06 missed the measured gap by 0.3 eV on average, and was up to about 1 eV too narrow in ionic ones.", "Coordinates of k are in the reciprocal axes of the conventional cell.", "The remaining notes are on the crystal's structure and ground state.", "The gap in r²SCAN is typically 20 to 30% too narrow, by our tests."], "values": {"refractive_index_at_long_wavelengths": 2.44, "electronic_permittivity": 5.96, "refractive_index_at_589_nm": 2.58, "refractive_index_at_589_nm_by_polarisation": {"along b": 2.42, "at 29° from c": 2.47, "at 23° from a": 2.83}, "birefringence_at_long_wavelengths": 0.342, "birefringence_at_589_nm": 0.416, "abbe_number": 14, "onset_of_direct_absorption_at_1_per_μm_eV": 3.24, "onset_above_band_gap_eV": 0.38, "onset_of_direct_absorption_at_10_per_μm_eV": 3.59, "direct_absorption_at_589_nm_per_μm": 0, "efficiency_of_an_ideal_solar_cell_0.5_μm_thick_by_direct_absorption_percent": 2.4}, "structure": {"cell": {"a": 8.836, "b": 4.281, "c": 7.324, "beta": 95.53}, "sites": [["Y", "4i", 0.1779, 0, 0.2216], ["S", "4i", 0.1365, 0, 0.8466], ["S", "4i", 0.3925, 0, 0.5449]], "relaxed_in": "r²SCAN", "starting_structure": "a calculated one from the Open Quantum Materials Database"}, "ground_state": {"method": "r²SCAN", "program": "dft", "energy_above_hull_meV_per_atom": 3, "magnetic_order": "none"}, "notes_on_the_results": {"notes": ["Every transition is moved up by 0.67 eV, which makes the least direct gap 3.13 eV, as in HSE06. The band gap in HSE06 is 2.87 eV, and without phonons nothing is absorbed between the two.", "The transition across r²SCAN's least direct gap, at a point near k = (0.91, 0.03, 0.23), is weak: its Kane energy 2|p|²/m is 0.16 eV, as a mean over polarisations. The first transition at that point whose mean Kane energy is 1 eV or more lies 1.58 eV higher.", "Some polarisation reaches 1 per μm at 3.15 eV, and at 3.29 eV all of them do, a spread of 0.14 eV. The first polarisation lies at 41° from a and the last along b, 90° apart.", "Up to 10 eV, the mean ε₂, smoothed, has a peak of 10 at 6.5 eV.", "Sunlight (AM1.5G) offers 2.6 mA/cm² above the band gap of 2.87 eV, of which a film 500 nm thick on a mirror, with no reflection at its front, absorbs 1.0 by direct transitions. With only the radiative loss of a perfect absorber with that gap, a film's efficiency would be 2.4%."]}, "run_times": {"this_property": ["HSE06 single point with band energies (6 atoms, 72 k-points, bands at 8 k-points): 13 s on 16 vCPUs (AMD EPYC).", "r²SCAN single point with independent-particle optics, 2 runs (6 atoms, 128 k-points): 9 s (1 k-point for the optics, 21 empty bands) and 2.0 min (37 empty bands) on 4 vCPUs (AMD EPYC).", "Together these used 12 vCPU-minutes."]}}